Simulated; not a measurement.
{"formula": "ScZrNi10", "space_group": "Pmmm", "property": "orbital make-up of the electronic states", "method": {"name": "r²SCAN, with Löwdin's projections of the states", "program": "our DFT code", "known_error": "In our tests on 61 crystals, our DFT code and VASP agreed within 0.05 eV on a centre and 1 point on a share nine times in ten, but another choice of orbitals often changes a share by 10 to 60% of itself, and typically moves a centre by 0.1 eV, or by 0.3 for an early metal's d and 0.7 for a metal's p."}, "notes": ["Our DFT code projects the states on free atoms' orbitals, made orthogonal by Löwdin's method, and our own script averages over energy, so counts and shares are approximate.", "A shell's centre is the mean energy of the middle 80% of its filled states, over all its element's atoms, and its marks are the means around their 10% and 90% points. Its count includes its share of the bonds, so a formally empty shell has one too.", "Energies are from the Fermi level, and states are counted down to −12 eV, or −17 for Sc 3d and Zr 4d. A shell may have gaps between its marks, so its centre is a mean and needn't be a level. Weight in a distant band can pull a mark far out, and the centre too.", "Densities of states are of both spins, and are converged to about 5%, except beside narrow peaks and in dips. Those at the Fermi level are averaged over about 0.1 eV, so beside a steep edge they take in its tail.", "The rest of the states lies in shells that aren't named, such as most elements' outer s, or in no orbital, as between the atoms. Most metals' empty p shells aren't projected on, so their neighbours' counts and shares take in part of that weight.", "The d shell of Sc is wide enough to take in part of the neighbours' states, so its weight in the filled states and at the Fermi level can be too high."], "caution": "The crystal's structure or ground state is in some doubt; see the notes after the results.", "values": {"filled_shells": {"Sc 3d": {"electrons_per_atom": 1.9, "centre_eV": -2.48, "lower_mark_eV": -4.8, "upper_mark_eV": -0.6}, "Zr 4d": {"electrons_per_atom": 3.1, "centre_eV": -2.89, "lower_mark_eV": -5.1, "upper_mark_eV": -0.8}, "Ni 3d": {"electrons_per_atom": 8.8, "centre_eV": -2.15, "lower_mark_eV": -3.9, "upper_mark_eV": -0.6}}, "states_at_the_fermi_level_per_eV_per_atom": 0.72, "mean_states_per_eV_per_atom_in_ranges_from_the_fermi_level": {"−1.5 to 0 eV": 1.94, "−0.3 to 0 eV": 0.78, "0 to 0.3 eV": 0.76, "0 to 1.5 eV": 0.73}, "shares_at_the_fermi_level_percent": {"Ni 3d": 77, "Zr 4d": 6, "Sc 3d": 3, "the rest": 13}, "states_at_the_fermi_level_per_eV_per_atom_of_its_element": {"Sc 3d": 0.3, "Zr 4d": 0.5, "Ni 3d": 0.66}}, "structure": {"cell": {"a": 3.915, "b": 4.702, "c": 8.141}, "sites": [["Sc", "1a", 0, 0, 0], ["Zr", "1g", 0, 0.5, 0.5], ["Ni", "1d", 0.5, 0, 0.5], ["Ni", "1f", 0.5, 0.5, 0], ["Ni", "2q", 0, 0, 0.3333], ["Ni", "2r", 0, 0.5, 0.1666], ["Ni", "4v", 0.5, 0.2515, 0.2515]], "relaxed_in": "r²SCAN", "starting_structure": "a calculated one from the Alexandria database"}, "ground_state": {"method": "r²SCAN", "program": "our DFT code", "energy_above_hull_meV_per_atom": 22, "magnetic_order": "ferromagnetic"}, "notes_on_the_results": {"notes": ["Within 1.5 eV of the Fermi level the density of states, per eV and atom and averaged over about 0.1 eV, is highest (2.85) at −1.05 eV. Within 1.5 eV of the Fermi level it is lowest (0.51) at +0.70 eV.", "The remaining notes are on the crystal's structure and ground state.", "DFT often gives a metal weak moments that the real one lacks, so this one's may not be real."]}, "run_times": {"this_property": ["Our DFT code, r²SCAN single point with density of states (12 atoms, 360 k-points, 1,904-point k-mesh for the density of states, spin-polarised): 86 s on 16 vCPUs (AMD EPYC)."]}}